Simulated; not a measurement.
{"formula": "Sr2Bi2Se5", "space_group": "P-3m1", "property": "phonon spectrum", "method": {"name": "harmonic phonons by finite displacements in r²SCAN+rVV10", "program": "The DFT code for the forces and phonopy 4.13 for the interpolation, with our own scripts for the force constants and sums", "known_error": "In our tests of r²SCAN on insulators without moments, the highest optical frequency at Γ, without any longitudinal shift, was typically 1.3% from the measured one (91 crystals) and the entropy at 298 K 1.2% (62), with nine in ten within about 6 and 4%, but one soft polar mode was 30% too low."}, "notes": ["The force constants are from frozen waves at 4 distinct wavevectors, on a superlattice that is at least 8 Å across.", "The LO–TO splitting is from Born charges and ε∞ found by perturbation theory with r²SCAN.", "The optical frequencies at Γ are without the shift of the longitudinal modes.", "The sums over the modes are given whether or not the crystal survives to each temperature, and leave out anharmonicity and thermal expansion.", "An instability between the calculated wavevectors could be missed, as could a weak one to a uniform strain.", "The Debye temperature is that of a Debye spectrum with the same mean frequency, and can lie far from the usual one, which rests on the sound waves.", "The dispersion's lines are in the reciprocal axes of the conventional cell, and run from Γ up to the wave that doubles the primitive cell. A point with * is interpolated, which is least sure for the lowest branches, and can make a real mode imaginary. At ζ = 0 the longitudinal modes have their shift for that direction. On a superlattice under 10 Å across, a low mode with * can be off by half or more, as one was in our test of HfVGe.", "The vibrations are calculated without spin–orbit coupling, which can shift them with such heavy atoms.", "The remaining notes are on the crystal's structure and ground state.", "The ground state's two gaps alone don't show whether spin–orbit coupling has inverted the bands.", "Without spin–orbit coupling, the gap in r²SCAN+rVV10 of a compound of Pb, Bi or Po can be far wider than the real one, as it is in PbTe and Bi₂Te₃.", "With spin–orbit coupling a gap in r²SCAN+rVV10 is usually too narrow, unless the bands are inverted, so it needn't be nearer the real one than the gap without."], "caution": "Some of these results are doubtful; see the notes after them.", "values": {"has_imaginary_modes": false, "highest_frequency_cm-1": 212, "optical_frequencies_at_gamma_cm-1": [25, 25, 43, 43, 44, 75, 75, 80, 103, 103, 122, 122, 130, 132, 132, 142, 142, 147, 147, 151, 162, 172, 184, 195], "highest_longitudinal_frequency_at_gamma_cm-1": 212, "frequencies_at_zone_boundary_cm-1": {"A": [15, 15, 21, 22, 22, 36, 44, 44, 72, 72, 83, 109, 109, 117, 117, 129, 136, 136, 140, 140, 147, 147, 158, 170, 175, 195, 212], "M": [47, 48, 50, 50, 64, 66, 74, 77, 87, 94, 108, 108, 111, 119, 122, 125, 125, 130, 139, 147, 147, 151, 154, 156, 162, 165, 169], "L": [47, 48, 49, 51, 64, 64, 76, 80, 87, 92, 102, 108, 119, 120, 123, 123, 125, 127, 140, 147, 149, 151, 154, 156, 162, 164, 170]}, "dispersion_cm-1": {"(ζ, 0, 0)": {"ζ = 0": [0, 0, 0, 25, 25, 43, 44, 54, 75, 75, 80, 103, 122, 122, 122, 130, 132, 141, 142, 142, 147, 151, 162, 172, 184, 186, 195], "ζ = 1/4*": [39, 39, 40, 45, 56, 60, 64, 78, 81, 94, 107, 112, 115, 117, 127, 132, 133, 135, 138, 148, 150, 151, 153, 156, 157, 172, 180], "ζ = 1/2": [47, 48, 50, 50, 64, 66, 74, 77, 87, 94, 108, 108, 111, 119, 122, 125, 125, 130, 139, 147, 147, 151, 154, 156, 162, 165, 169]}, "(ζ, ζ, 0)": {"ζ = 0": [0, 0, 0, 25, 25, 43, 44, 54, 75, 75, 80, 103, 122, 122, 122, 130, 132, 141, 142, 142, 147, 151, 162, 172, 184, 186, 195], "ζ = 1/3*": [47, 49, 51, 51, 78, 78, 82, 82, 92, 108, 113, 113, 117, 122, 122, 123, 128, 128, 131, 141, 141, 144, 144, 153, 160, 162, 162], "ζ = 1/2": [47, 48, 50, 50, 64, 66, 74, 77, 87, 94, 108, 108, 111, 119, 122, 125, 125, 130, 139, 147, 147, 151, 154, 156, 162, 165, 169]}, "(0, 0, ζ)": {"ζ = 0": [0, 0, 0, 25, 25, 43, 43, 44, 75, 75, 81, 103, 103, 122, 122, 130, 132, 132, 142, 142, 147, 147, 157, 172, 173, 195, 212], "ζ = 1/4*": [10, 10, 13, 24, 24, 41, 43, 43, 73, 73, 82, 106, 106, 120, 120, 130, 134, 134, 141, 141, 147, 147, 157, 170, 174, 195, 212], "ζ = 1/2": [15, 15, 21, 22, 22, 36, 44, 44, 72, 72, 83, 109, 109, 117, 117, 129, 136, 136, 140, 140, 147, 147, 158, 170, 175, 195, 212]}}, "density_of_states": {"bin_width_cm-1": 20, "percent_of_modes": [0, 3, 14, 10, 10, 14, 19, 20, 9, 1, 0]}, "mean_frequency_cm-1": 111, "mean_frequency_by_element_cm-1": {"Sr": 122, "Bi": 71, "Se": 122}, "debye_temperature_of_the_mean_frequency_K": 212, "widest_gap_cm-1": 0, "zero_point_energy_meV_per_atom": 20.6, "vibrational_free_energy_meV_per_atom": {"50 K": 19, "100 K": 13, "200 K": -15, "298 K": -54, "600 K": -220, "1000 K": -499}, "vibrational_entropy_J_per_K_mol_atoms": {"50 K": 7.1, "100 K": 18.4, "200 K": 33.7, "298 K": 43.2, "600 K": 60.4, "1000 K": 73.1}, "isochoric_heat_capacity_J_per_K_mol_atoms": {"50 K": 12.0, "100 K": 20.0, "200 K": 23.5, "298 K": 24.3, "600 K": 24.8, "1000 K": 24.9}, "isochoric_specific_heat_at_298_K_J_per_g_K": 0.221, "mean_on_site_force_constant_N_per_m": {"Sr": 84, "Bi": 82, "Se": 74}, "rms_displacement_along_one_axis_at_298_K_Å": {"Sr": 0.097, "Bi": 0.115, "Se": 0.102}, "rms_displacement_along_one_axis_at_0_K_Å": {"Sr": 0.043, "Bi": 0.038, "Se": 0.045}, "rms_displacement_by_axis_at_298_K_Å": {"Sr": {"c": 0.103, "perpendicular to c": 0.093}, "Bi": {"c": 0.123, "perpendicular to c": 0.111}, "Se": {"c": 0.107, "perpendicular to c": 0.099}}}, "structure": {"cell": {"a": 4.27, "c": 16.909}, "sites": [["Sr", "2d", "1/3", "2/3", 0.1094], ["Bi", "2c", 0, 0, 0.3316], ["Se", "1a", 0, 0, 0], ["Se", "2d", "1/3", "2/3", 0.4189], ["Se", "2d", "1/3", "2/3", 0.7819]], "relaxed_in": "r²SCAN+rVV10", "starting_structure": "a calculated one, made by putting other elements into a structure from the Materials Project or the Crystallography Open Database and relaxing it with the learned potential PET-OMat"}, "ground_state": {"method": "r²SCAN+rVV10", "program": "dft", "energy_above_hull_meV_per_atom": 36, "magnetic_order": "none"}, "notes_on_the_results": {"notes": ["The zone's boundary is listed only where a wave doubles the cell. The softest mode there has 49% of its kinetic energy on Bi, 35% on Se and 17% on Sr, and moves the atoms mostly perpendicular to c.", "The spectrum has no gap wider than 6 cm⁻¹.", "The displacements are rough, since they rest on long waves that slide layers, chains or molecules past one another."]}, "run_times": {"this_property": ["r²SCAN+rVV10 single point (9 atoms, 288 k-points): 16 s on 4 vCPUs (AMD EPYC).", "r²SCAN+rVV10 single point, 36 runs: from 18 s (9 atoms, 288 k-points) to 67 s (18 atoms, 144 k-points) on 16 vCPUs (AMD EPYC), summing to 26 min.", "r²SCAN DFPT permittivity and Born charges with their ground state (9 atoms, 144 k-points, further k-points of its own for the field's response): 67 s on 4 vCPUs (AMD EPYC 9R45).", "phonopy, phonon spectrum and thermal properties from given force constants (9 atoms): 2 s on 4 vCPUs (AMD EPYC).", "phonopy, phonon density of states from given force constants (9 atoms): 2 s on 4 vCPUs (AMD EPYC).", "phonopy, phonon dispersion from given force constants (9 atoms): 1 s on 4 vCPUs (AMD EPYC).", "Together these used 6.9 vCPU-hours."]}}